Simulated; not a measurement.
{"formula": "SiC", "crystal": "3C-SiC", "space_group": "F-43m", "property": "how much a point defect lowers the lattice thermal conductivity", "of": {"defect": "Ir on C's site", "site": "4c (0.25, 0.25, 0.25)", "charge": 1, "unpaired_electrons": 0, "guest's_distance_from_that_site_in_r²SCAN_Å": 0.0, "masses_amu": {"Ir": 192.2, "C": 12.0}, "1e20_per_cm3_as_percent_of_the_atoms": 0.1}, "series": ["Defects on C's site in 3C-SiC, at a charge of +1, as scatterers of heat", "Ir on C's site in 3C-SiC, at each charge, as a scatterer of heat", "Ir on C's site in different crystals, at a charge of +1, as a scatterer of heat"], "method": {"programs": "VASP 6.6.1 for the forces, phono3py 4.13 for three-phonon scattering and the Boltzmann equation, FourPhonon 1.3 for four-phonon scattering, and our own scripts for the sum over the three lowest branches, isotope scattering (by Tamura's formula), relaxations, force constants and T-matrix", "steps": ["The defect's spin and starting structure were taken from a separate search of ours in VASP, among several structures. By that search's energies in r²SCAN, set against HSE06's band edges, this is its stable charge for Fermi levels from 0 to 2.19 eV above the valence-band top, in a gap of 2.23 eV.", "It was relaxed in r²SCAN in supercells of 64 and 216 sites, and from r²SCAN's structure in HSE06 and in PBEsol in 64, each at that method's own lattice constants, in a uniform background charge. Since one k-point can distort a defect in the small supercell, r²SCAN relaxed it there with 4 symmetric ones, and the force that one alone then leaves was taken out of the other two methods' relaxations. Its distances and stretching constants are given for the large supercell in r²SCAN, and for the small one in the other two.", "In each of those, force constants were calculated for the guest and its first neighbours, and for any far-moved or spin-bearing atoms and their neighbours, by moves of ±0.02 Å, with symmetry used for equivalent atoms. In r²SCAN's small supercell that was done for the nearest 17 atoms, out to about the second neighbours, and every method takes the outer ones' part from there. HSE06 and PBEsol take the change from the small supercell to the large one from r²SCAN. Further out, to about 8 Å, the change in the force constants comes from the defect's strain and the pure crystal's third-order constants.", "Each phonon's rate of scattering is the T-matrix's, which holds to all orders for one defect in an endless crystal (after Mingo and others, 2010). It's averaged over the defect's orientations, multiplied by the concentration, and added to the phonon's other rates. A rate that is given for a frequency is a weighted mean over the phonons within about 12% of it, each scaled to it as the fourth power (or within about 20% and as the square, for the pure crystal's). So near a sharp resonance it can be far from the rate at that very frequency. Mass and bonds interfere, so their separate parts don't add up to the whole. A resonance here is a frequency at which one scattering channel's phase shift rises through an odd multiple of π/2, where that channel scatters as strongly as it can. It may be sharp or very broad, and is counted only if the shift goes on by at least 0.1π before it falls back. The shifts are found with the crystal's spectrum smoothed over about 0.2% of its highest frequency, so a resonance that needs a sharper feature of that spectrum, such as a flat band's edge, isn't counted. In 200 tests on coarser grids of frequencies and wavevectors, 96% gave the same result within 3%. In the others the lowest resonance moved by up to 60%, or was found on only one grid.", "The pure crystal was relaxed in each method, at 0 K and with no thermal expansion. HSE06's was relaxed in r²SCAN with the hybrid's change in the forces and stress added, as found in a supercell of 64 atoms.", "Its harmonic force constants come from moving each atom by ±0.02 Å, in r²SCAN in a supercell of 216 atoms. HSE06's and PBEsol's are those, plus the method's own difference from r²SCAN in 64 atoms. Each supercell has one k-point, away from Γ, and a cutoff of 420 eV. The dipoles' long-range part has VASP's Born charges in PBEsol, and the electronic permittivity in r²SCAN from our DFT code. It's multiplied by 1.02 in HSE06 and 0.92 in PBEsol, as fitted to their distant force constants.", "Its third- and fourth-order constants were fitted to the forces in small, randomly shaken supercells, in r²SCAN and in PBEsol. HSE06 has no fit of its own. It takes r²SCAN's, with the third order multiplied by 1.02, the ratio of the two methods' cubic forces in one shaken supercell.", "The conductivity is the lattice's alone, with three-phonon, four-phonon and natural isotope scattering, and is a mean over directions unless one is named. Relaxation times were summed over a mesh of 29,791 wavevectors, except in the three lowest branches, which our own script summed over 6,000 distinct ones that crowd towards Γ. There the three- and four-phonon rates are interpolated, with the three-phonon ones near Γ calculated on meshes two and four times as fine. For longer waves than were calculated, both are taken to fall as the square of the frequency. What the full solution of the Boltzmann equation adds to the relaxation times' result was taken from a mesh of 9,261 wavevectors, and the tunnelling between branches was added."], "known_error": "This method missed our pass mark against measurements at 300 K. For 11 impurities that give few free carriers, r²SCAN's added thermal resistivity is typically off by a factor of 1.6, either way, where the mark was 1.5. The worst three are off by 2.5 to 3, and the conductivity itself typically by 22%. Of 21 pairs of their samples that differ clearly, 15 are in the right order. A twelfth impurity gave no result. It's much worse for dopants that give free carriers. For five in Si, 3C-SiC and GaN, the measured added resistivity is typically four times r²SCAN's, and can be far more, probably because the carriers' own scattering is left out. So these values aren't those of a crystal with that many free carriers. The change in the force constants is cut off beyond the nearest atoms, in every method alike. Against r²SCAN's own forces for a frozen sound wave, on ten dopants, that put the bonds' part of the scattering off by about 10% in the middle of the acoustic band, and by a typical factor of 1.5 (2.7 at worst) at the lowest frequencies tested, either way. Against published calculations of 12 defects, r²SCAN's added resistivity is within 40% for nine. For three shallow dopants it's about two to four times smaller than theirs, which we haven't explained."}, "results": {"r²SCAN": {"mean_conductivity_at_300_K_without_free_carriers_W_per_m_K": {"pure": 477, "1e17 per cm³": 473, "1e18 per cm³": 452, "1e19 per cm³": 354, "1e20 per cm³": 148, "1e21 per cm³": 31.8}, "defects_per_cm3_that_lower_it_by": {"a tenth": 2.4e+18, "half": 3.7e+19}, "with_1e20_defects_per_cm3": {"fall_at_300_K_percent": 69, "added_thermal_resistivity_at_300_K_m_K_per_kW": 4.7, "conductivity_at_300_K_with_part_of_the_scattering_W_per_m_K": {"the change of mass alone": 146, "the change of the bonds alone": 279}, "other_conductivities_W_per_m_K": {"at 200 K": {"pure": 921, "with_defects": 175}, "at 400 K": {"pure": 317, "with_defects": 127}, "at 600 K": {"pure": 190, "with_defects": 98.5}, "with boundaries that limit free paths to 20 nm, at 300 K": {"pure": 37.9, "with_defects": 29.4}, "with boundaries that limit free paths to 100 nm, at 300 K": {"pure": 115, "with_defects": 64.5}, "with boundaries that limit free paths to 1000 nm, at 300 K": {"pure": 282, "with_defects": 103}}, "below_which_half_of_the_heat_is_carried_by_relaxation_times_at_300_K": {"frequency_THz": {"pure": 5.7}, "free_path_nm": {"pure": 470}}, "mean_scattering_rates_of_phonons_at_300_K_per_ns": {"2 THz": {"by_the_defects": 10, "by_their_mass_alone": 4.5, "by_their_bonds_alone": 0.1, "in_the_pure_crystal": 1.9}, "3 THz": {"by_the_defects": 1200, "by_their_mass_alone": 61, "by_their_bonds_alone": 0.56, "in_the_pure_crystal": 9.2}, "4 THz": {"by_the_defects": 61, "by_their_mass_alone": 830, "by_their_bonds_alone": 2.2, "in_the_pure_crystal": 8.1}, "6 THz": {"by_the_defects": 40, "by_their_mass_alone": 130, "by_their_bonds_alone": 100, "in_the_pure_crystal": 25}, "8 THz": {"by_the_defects": 100, "by_their_mass_alone": 65, "by_their_bonds_alone": 120, "in_the_pure_crystal": 28}, "12 THz": {"by_the_defects": 110, "by_their_mass_alone": 79, "by_their_bonds_alone": 92, "in_the_pure_crystal": 100}}}, "lowest_resonance": {"frequency_THz": 2.9}, "the_guest's_neighbours": [{"to": "4 Si", "distance_Å": 2.19, "stretching_constant_eV_per_Å2": 19.7}], "C's_neighbours_in_the_pure_crystal": [{"to": "4 Si", "distance_Å": 1.89, "stretching_constant_eV_per_Å2": 10.0}], "principal_stiffnesses_against_moving_that_atom_alone_eV_per_Å2": {"Ir": [29.9, 29.9, 29.9], "C in the pure crystal": [25.4, 25.4, 25.4]}}, "HSE06": {"mean_conductivity_at_300_K_without_free_carriers_W_per_m_K": {"pure": 517, "1e17 per cm³": 513, "1e18 per cm³": 491, "1e19 per cm³": 383, "1e20 per cm³": 156, "1e21 per cm³": 32.8}, "defects_per_cm3_that_lower_it_by": {"a tenth": 2.5e+18, "half": 3.6e+19}, "with_1e20_defects_per_cm3": {"fall_at_300_K_percent": 70, "added_thermal_resistivity_at_300_K_m_K_per_kW": 4.5, "conductivity_at_300_K_with_part_of_the_scattering_W_per_m_K": {"the change of mass alone": 151, "the change of the bonds alone": 282}, "other_conductivities_W_per_m_K": {"at 200 K": {"pure": 986, "with_defects": 182}, "at 400 K": {"pure": 344, "with_defects": 135}, "at 600 K": {"pure": 207, "with_defects": 105}, "with boundaries that limit free paths to 20 nm, at 300 K": {"pure": 39.1, "with_defects": 30.1}, "with boundaries that limit free paths to 100 nm, at 300 K": {"pure": 121, "with_defects": 67.1}, "with boundaries that limit free paths to 1000 nm, at 300 K": {"pure": 305, "with_defects": 109}}, "below_which_half_of_the_heat_is_carried_by_relaxation_times_at_300_K": {"frequency_THz": {"pure": 5.8}, "free_path_nm": {"pure": 510}}, "mean_scattering_rates_of_phonons_at_300_K_per_ns": {"2 THz": {"by_the_defects": 13, "by_their_mass_alone": 4.5, "by_their_bonds_alone": 0.12, "in_the_pure_crystal": 1.9}, "3 THz": {"by_the_defects": 620, "by_their_mass_alone": 61, "by_their_bonds_alone": 0.65, "in_the_pure_crystal": 8.5}, "4 THz": {"by_the_defects": 41, "by_their_mass_alone": 810, "by_their_bonds_alone": 2.6, "in_the_pure_crystal": 7.4}, "6 THz": {"by_the_defects": 38, "by_their_mass_alone": 130, "by_their_bonds_alone": 210, "in_the_pure_crystal": 22}, "8 THz": {"by_the_defects": 110, "by_their_mass_alone": 66, "by_their_bonds_alone": 120, "in_the_pure_crystal": 28}, "12 THz": {"by_the_defects": 110, "by_their_mass_alone": 78, "by_their_bonds_alone": 95, "in_the_pure_crystal": 91}}}, "lowest_resonance": {"frequency_THz": 2.8}, "the_guest's_neighbours": [{"to": "4 Si", "distance_Å": 2.19, "stretching_constant_eV_per_Å2": 20.5}], "C's_neighbours_in_the_pure_crystal": [{"to": "4 Si", "distance_Å": 1.88, "stretching_constant_eV_per_Å2": 10.5}], "principal_stiffnesses_against_moving_that_atom_alone_eV_per_Å2": {"Ir": [29.2, 29.2, 29.2], "C in the pure crystal": [26.1, 26.1, 26.1]}}, "PBEsol": {"mean_conductivity_at_300_K_without_free_carriers_W_per_m_K": {"pure": 463, "1e17 per cm³": 460, "1e18 per cm³": 441, "1e19 per cm³": 348, "1e20 per cm³": 145, "1e21 per cm³": 31.0}, "defects_per_cm3_that_lower_it_by": {"a tenth": 2.7e+18, "half": 3.8e+19}, "with_1e20_defects_per_cm3": {"fall_at_300_K_percent": 69, "added_thermal_resistivity_at_300_K_m_K_per_kW": 4.7, "conductivity_at_300_K_with_part_of_the_scattering_W_per_m_K": {"the change of mass alone": 140, "the change of the bonds alone": 255}, "other_conductivities_W_per_m_K": {"at 200 K": {"pure": 892, "with_defects": 172}, "at 400 K": {"pure": 306, "with_defects": 124}, "at 600 K": {"pure": 182, "with_defects": 95.7}, "with boundaries that limit free paths to 20 nm, at 300 K": {"pure": 37.5, "with_defects": 29.0}, "with boundaries that limit free paths to 100 nm, at 300 K": {"pure": 113, "with_defects": 63.8}, "with boundaries that limit free paths to 1000 nm, at 300 K": {"pure": 279, "with_defects": 103}}, "below_which_half_of_the_heat_is_carried_by_relaxation_times_at_300_K": {"frequency_THz": {"pure": 5.5}, "free_path_nm": {"pure": 510}}, "mean_scattering_rates_of_phonons_at_300_K_per_ns": {"2 THz": {"by_the_defects": 18, "by_their_mass_alone": 5.5, "by_their_bonds_alone": 0.14, "in_the_pure_crystal": 2.6}, "3 THz": {"by_the_defects": 320, "by_their_mass_alone": 89, "by_their_bonds_alone": 0.78, "in_the_pure_crystal": 8.7}, "4 THz": {"by_the_defects": 37, "by_their_mass_alone": 820, "by_their_bonds_alone": 3.3, "in_the_pure_crystal": 7.2}, "6 THz": {"by_the_defects": 41, "by_their_mass_alone": 110, "by_their_bonds_alone": 210, "in_the_pure_crystal": 25}, "8 THz": {"by_the_defects": 120, "by_their_mass_alone": 65, "by_their_bonds_alone": 130, "in_the_pure_crystal": 32}, "12 THz": {"by_the_defects": 110, "by_their_mass_alone": 94, "by_their_bonds_alone": 81, "in_the_pure_crystal": 100}}}, "lowest_resonance": {"frequency_THz": 2.6}, "the_guest's_neighbours": [{"to": "4 Si", "distance_Å": 2.19, "stretching_constant_eV_per_Å2": 19.4}], "C's_neighbours_in_the_pure_crystal": [{"to": "4 Si", "distance_Å": 1.89, "stretching_constant_eV_per_Å2": 10.1}], "principal_stiffnesses_against_moving_that_atom_alone_eV_per_Å2": {"Ir": [28.0, 28.0, 28.0], "C in the pure crystal": [24.3, 24.3, 24.3]}}}, "agreement": "At 300 K, 1e20 of these defects per cm³ lower the mean conductivity by 69% in r²SCAN, 70% in HSE06 and 69% in PBEsol. So the methods agree closely on the added resistivity, whose largest value is 1.06 times the smallest. Beside that of the C that it replaces, the guest's mean stiffness is 18% higher in r²SCAN, 12% higher in HSE06 and 15% higher in PBEsol. In every method the change of mass alone scatters more than that of the bonds. The lowest resonance is at 2.9 THz in r²SCAN, 2.8 THz in HSE06 and 2.6 THz in PBEsol.", "structure": {"host": {"cell_in_Å": {"r²SCAN": {"a": 4.354}, "HSE06": {"a": 4.344}, "PBEsol": {"a": 4.358}}, "sites_in_r²SCAN": [["Si", "4a", 0.0, 0.0, 0.0], ["C", "4c", 0.25, 0.25, 0.25]], "starting_structure": "a measured one from the Crystallography Open Database"}, "the_guest's_place_in_r²SCAN_as_fractions_of_the_cell": [0.25, 0.25, 0.25], "nearby_atoms_in_r²SCAN_in_Å_from_the_guest_with_x_along_a_and_y_in_the_plane_of_a_and_b": [["Ir", 0.0, 0.0, 0.0], ["Si", -1.27, -1.27, -1.27], ["Si", 1.27, -1.27, 1.27], ["Si", -1.27, 1.27, 1.27], ["Si", 1.27, 1.27, -1.27], ["C", 2.23, 2.23, 0.0], ["C", -2.22, -2.22, 0.0], ["C", -2.22, 0.01, -2.23], ["C", 0.0, 2.23, -2.23], ["C", 2.23, 0.01, 2.22], ["C", 0.0, -2.22, 2.22], ["C", 2.23, -2.22, -0.01], ["C", 0.01, -2.22, -2.23], ["C", 2.23, 0.0, -2.23], ["C", -2.22, 2.23, -0.01], ["C", -2.22, 0.0, 2.22], ["C", 0.01, 2.23, 2.22]]}, "notes": {"on all the methods": ["These values are for this defect alone, spread at random, with no clusters or precipitates. The higher concentrations may be far more than the crystal can dissolve.", "A charged defect comes with free carriers or with other defects that balance its charge, and their own scattering is left out, as is any heat that carriers conduct. For a shallow dopant, the free carriers can scatter more than the dopant does.", "The charge's pull on the ions is included only within the supercell. In 16 tests in r²SCAN, carrying it on to 11 Å by Coulomb's law typically raised the added resistivity by about 10% (from −4 to +21%), so it's probably a little low here, unless other charges screen that pull. The rates at the lowest frequencies typically rose by half, and at most nearly threefold, while some others fell. In 56 more tests it moved the lowest resonance by over 10% in about a tenth, and at most by a factor of two.", "Spin–orbit coupling is left out.", "In r²SCAN, the added resistivity at 1e20 per cm³ changes by 7.6% without the finest mesh of wavevectors, by relaxation times, and by 0.71% if the second neighbours' own force constants come from the strain alone.", "In the small supercell, one k-point leaves a force of up to 0.17 eV/Å in r²SCAN on the structure that was relaxed with several. So the defect feels its periodic images strongly there, and the other methods' differences from r²SCAN are less sure.", "The pure crystal's own force constants and scattering rates were calculated once beforehand, in 93 core-hours, which the runs below leave out.", "VASP prints its BRMIX warning once in a charged cell's first, rough run, since that starts from neutral atoms' density. That one is harmless."]}, "run_times": ["r²SCAN relaxation in VASP, 2 runs (64 to 216 atoms): 188 to 529 s each on 32 vCPUs (Intel Xeon).", "r²SCAN relaxation in VASP (64 atoms): 45 s on 16 vCPUs (AMD EPYC).", "r²SCAN force constants in VASP (64 atoms): 377 s on 16 vCPUs (AMD EPYC).", "the change in the force constants, and the supercell's stability, 4 runs: 1 to 2 s each on 4 vCPUs (AMD EPYC, Intel Xeon).", "r²SCAN force constants in VASP, 2 runs (216 atoms): 1,066 to 1,625 s each on 32 vCPUs (AMD EPYC).", "the change in the force constants, matched between the supercells, 3 runs: 1 to 2 s each on 4 vCPUs (Intel Xeon).", "the T-matrix, and the Boltzmann equation in phono3py, 3 runs: 266 to 326 s each on 16 vCPUs (AMD EPYC, Intel Xeon).", "the scattering's phase shifts, for any resonances, 3 runs: 72 to 78 s each on 16 vCPUs (AMD EPYC, Intel Xeon).", "HSE06 relaxation in VASP (64 atoms): 149 s on 16 vCPUs (AMD EPYC).", "HSE06 force constants in VASP (64 atoms): 565 s on 16 vCPUs (AMD EPYC).", "PBEsol relaxation in VASP (64 atoms): 61 s on 16 vCPUs (AMD EPYC).", "PBEsol force constants in VASP (64 atoms): 121 s on 16 vCPUs (AMD EPYC)."]}